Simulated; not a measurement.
{"formula": "ScZrZn6", "space_group": "P-6m2", "property": "Bader charges", "method": {"name": "r²SCAN, with Bader's analysis of the density", "program": "our DFT code", "known_error": "In our tests on over 100 crystals, our DFT code's and VASP's mean charges of an element differed by 0.01 e in the median, and by about 0.3 e at most, in perchlorates, where our DFT code's match a calculation with all the electrons."}, "notes": ["A Bader charge is not an oxidation state: in a salt it's usually smaller, and in an alloy it also counts how the atoms share the space.", "Our own script averages the atoms' charges, and gives any maximum of the density on a bond between two like atoms of a non-metal or metalloid to those atoms.", "Electrons between the atoms, as in an electride, count as an atom's unless the density has a maximum there."], "values": {"mean_charges_e": {"Sc": 1.48, "Zr": 1.36, "Zn": -0.47}, "mean_basin_volumes_Å3": {"Sc": 11.4, "Zr": 15.2, "Zn": 16.9}}, "structure": {"cell": {"a": 5.841, "c": 4.34}, "sites": [["Sc", "1a", 0, 0, 0], ["Zr", "1d", "1/3", "2/3", 0.5], ["Zn", "3j", 0.51, 0.49, 0], ["Zn", "3k", 0.8253, 0.1747, 0.5]], "relaxed_in": "r²SCAN", "starting_structure": "a calculated one from the Alexandria database"}, "ground_state": {"method": "r²SCAN", "program": "our DFT code", "energy_above_hull_meV_per_atom": 15, "magnetic_order": "none"}, "run_times": {"this_property": ["Our DFT code, r²SCAN single point with Bader charges (8 atoms, 972 k-points): 34 s on 4 vCPUs (AMD EPYC)."]}}